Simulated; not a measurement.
{"formula": "Ba2Zn3In4Al", "space_group": "P-4m2", "property": "optical response and colour of a metal", "method": {"name": "r²SCAN", "program": "dft", "known_error": "In our tests on 21 metals, its reflectance near 633 nm missed the measured one by 4 percentage points in the median, but by 19 to 28 in copper, TiN and AuAl₂, and in an earlier test by 38 in VN."}, "notes": ["The spectrum is that of independent particles, without local fields or spin–orbit coupling. The free electrons' damping isn't calculated, but taken as 0.1 eV. The transitions between bands are smeared by 0.1 eV, and their lifetimes, which would smooth peaks and dips, are left out.", "A reflectance is a flat surface's at normal incidence, and the colour is that of its mirror reflection in daylight. They and ε are means over polarisations. The film is free-standing and has that mean ε, and the sunlight is AM1.5G. The sphere is far smaller than the wavelength, and a value for a range is a mean over photon energy.", "The lowest plasmon is taken as the first energy at which ε₁ rises through zero with an ε₂ under 2, or under 5 if that zero is sharp. The strongest peak of energy loss can lie far higher. Over 8 eV ε₁ often grazes zero, so the plasmon can be many eV wide, and another zero could have counted. Its energy hasn't been tested against measurement."], "values": {"unscreened_plasma_energy_of_free_electrons_eV": 4.74, "least_unscreened_plasma_energy_over_polarisations_eV": 3.36, "polarisation_of_plasmon_and_onset": "across c", "lowest_plasmon_eV": 10.74, "interband_onset_eV": null, "reflectance_percent": {"450 nm": 58, "550 nm": 54, "633 nm": 57, "650 nm": 57}, "permittivity_at_633_nm": {"ε1": -2.6, "ε2": 21}, "interband_ε2": {"0.5 eV": 56, "0.75 eV": 23, "1 eV": 15, "1.25 eV": 15, "1.5 eV": 20, "2 eV": 20, "3 eV": 15, "5 eV": 4.6}, "plasmonic_quality_−ε1/ε2_at_633_nm": 0.13, "colour_CIELAB": {"L*": 79, "a*": 2, "b*": -3, "C*": 4}, "sunlight_absorbed_by_an_opaque_piece_percent": 40, "daylight_through_a_10_nm_film_percent": 23, "width_of_hyperbolic_range_eV": 0.0, "absorption_of_a_small_sphere_in_water_um2_per_um3": {"400 to 700 nm": 14, "700 to 1350 nm": 6.7}, "mean_interband_ε2_from_800_to_2500_nm": 22}, "structure": {"cell": {"a": 4.67, "c": 11.765}, "sites": [["Ba", "2g", 0, 0.5, 0.247], ["Zn", "1a", 0, 0, 0], ["Zn", "2g", 0, 0.5, 0.636], ["In", "1c", 0.5, 0.5, 0.5], ["In", "1d", 0, 0, 0.5], ["In", "2g", 0, 0.5, 0.8686], ["Al", "1b", 0.5, 0.5, 0]], "relaxed_in": "r²SCAN", "starting_structure": "a calculated one from the Alexandria database"}, "ground_state": {"method": "r²SCAN", "program": "dft", "energy_above_hull_meV_per_atom": 33, "magnetic_order": "none"}, "notes_on_the_results": {"notes": ["The free electrons' plasma energy is 4.74 eV (5.3 across c and 3.4 along c). The plasmon is given for light polarised across c, where the crystal conducts best. That polarisation's ε₁ first rises through zero at 1.29 eV, but with an ε₂ of 18 that is too damped to count as a plasmon. The lowest zero that is sharp, or has little loss, is the plasmon at 10.74 eV.", "Up to 8 eV, the mean ε₂ of the transitions between bands has a local peak of 24 at 1.7 eV. For light polarised across c, the ε₂ of the transitions between bands is already over 1 at 0.3 eV, the lowest energy that is looked at, so no onset is given. A clear window, in which it stays under 1 just above the plasmon, is looked for only where the plasmon lies under 5 eV.", "At 633 nm, by axis, ε is −5.6 + 22i across c and 3.4 + 18i along c. Depending on the polarisation, it reflects 60% across c and 50% along c, a contrast of 11 points by the unrounded values.", "Between 0.5 and 5 eV, a small sphere of it in water absorbs with its most prominent peak at 1.24 eV, where its cross-section for each volume is 8.7 μm² per μm³ and ε is −2.4 + 12i. By 5 eV that cross-section has risen further, to 116. The sphere's plasmon needs ε₁ near −3.5 and a small ε₂.", "From 1.71 eV to 2.47 eV, ε₁ is negative for one polarisation and positive for another. But to count as hyperbolic it has to be larger in size than ε₂ in both, and no such range is 0.05 eV wide. Within that stretch it comes nearest at 1.85 eV, where ε is −5.3 + 25i across c and 3.8 + 18i along c."]}, "run_times": {"this_property": ["r²SCAN single point with independent-particle optics (10 atoms, 256 k-points, 128-point k-mesh for the optics, 138 bands, k·p interpolation between the k-points): 2.1 min on 4 vCPUs (AMD EPYC)."]}}